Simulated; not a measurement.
{"formula": "BaAgScS3", "space_group": "Cmcm", "property": "spin–orbit splittings at the band edges", "method": {"name": "r²SCAN with spin–orbit coupling", "program": "dft", "known_error": "In our tests on 11 semiconductors with no atom heavier than tellurium, r²SCAN's split-off energies were typically 5% under the measured ones (in Carrier and Wei, arXiv:cond-mat/0403409), while its gaps are usually too narrow, and its spin splittings have had only one test against measurement (Sakano et al., arXiv:1205.3005)."}, "notes": ["The bands, and so the gap, were made self-consistent with spin–orbit coupling, with no atom moved.", "The crystal has an inversion, which with time reversal keeps every level twofold, so no band's spins are split.", "Coordinates of k are in the reciprocal axes of the conventional cell.", "The remaining notes are on the crystal's structure and ground state.", "r²SCAN puts Cu's and Ag's filled d levels too high, so such a compound's gap is typically 0.6 to 1.1 eV too narrow, and can close."], "structure": {"cell": {"a": 4.013, "b": 13.612, "c": 10.043}, "sites": [["Ag", "4c", 0, 0.4639, 0.25], ["Ba", "4c", 0, 0.7459, 0.25], ["Sc", "4a", 0, 0, 0], ["S", "4c", 0, 0.0724, 0.25], ["S", "8f", 0, 0.3714, 0.0402]], "relaxed_in": "r²SCAN", "starting_structure": "a calculated one from the Open Quantum Materials Database"}, "values": {"r²SCAN_gap_without_the_coupling_eV": 1.55, "r²SCAN_gap_with_the_coupling_eV": 1.54, "valence_top_at": "Γ", "conduction_bottom_at": "zone-boundary point k = (0, 1, 0)", "valence_spin_splitting_meV": 0, "valence_spin_splitting_coefficient_α_eV_Å": 0, "conduction_spin_splitting_meV": 0, "conduction_spin_splitting_coefficient_α_eV_Å": 0}, "ground_state": {"method": "r²SCAN", "program": "dft", "energy_above_hull_meV_per_atom": 47, "magnetic_order": "none"}, "notes_on_the_results": {"notes": ["Without the coupling, the valence edge at Γ has three levels within 247 meV. With it, the second pair of levels there lies 119 meV lower than the first, and the third 253 meV lower. The closest fit to one threefold level has a split-off energy of 46 meV. That doesn't count as a value, since unrelated levels can fit so small an energy by chance.", "Without the coupling, the conduction edge isn't a threefold level that lies clear of the other bands, so it gets no split-off energy."]}, "run_times": {"this_property": ["r²SCAN+SOC single point with band energies (12 atoms, 48 k-points, with a search for the band edges over many further k-points): 14 s on 16 vCPUs (AMD EPYC)."]}}